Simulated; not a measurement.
{"formula": "PbO", "space_group": "Aem2", "property": "electric field gradients and quadrupole couplings", "method": {"name": "r²SCAN+rVV10", "program": "dft", "known_error": "In our tests on 74 crystals, 83 quadrupole couplings of various elements lay typically 10% from the measured ones, and within 25% four times in five, though small ones can be far off."}, "notes": ["The gradients are for atoms at rest. Vzz is the tensor's principal value of largest size. A coupling is the size of eQVzz/h, for the isotope's tabulated quadrupole moment Q (Stone, IAEA, INDC(NDS)-0833, 2021).", "Spin–orbit coupling is left out, which can move the gradients at and beside Pb. In our tests it moved some heavy elements' by next to nothing, and Bi's in Bi₂Se₃ by over half.", "We haven't compared a gradient at Pb with measurement, so the known error doesn't cover it.", "The remaining notes are on the crystal's structure and ground state.", "The gap in r²SCAN+rVV10 is typically 20 to 30% too narrow, by our tests.", "With spin–orbit coupling a gap in r²SCAN+rVV10 is usually too narrow, so it needn't be nearer the real one than the gap without."], "caution": "The crystal's structure or ground state is in some doubt; see the notes after the results.", "structure": {"cell": {"a": 6.057, "b": 4.871, "c": 5.07}, "sites": [["Pb", "4c", 0.229, 0.25, 0], ["O", "4c", 0.1344, 0.25, 0.4441]], "relaxed_in": "r²SCAN+rVV10", "starting_structure": "a calculated one from the Open Quantum Materials Database"}, "values": {"sites": {"Pb": {"Vzz_1e21_V_per_m2": -45.1, "asymmetry": 0.18}, "O": {"Vzz_1e21_V_per_m2": 2.15, "asymmetry": 0.16, "Vzz_axis": "at 34° to its shortest bond (to Pb)", "isotope": "17O", "quadrupole_coupling_size_MHz": 1.33, "highest_NQR_line_MHz": 0.398}}}, "ground_state": {"method": "r²SCAN+rVV10", "program": "dft", "energy_above_hull_meV_per_atom": 36, "magnetic_order": "none"}, "notes_on_the_results": {"notes": ["By Löwdin's projections, O's p orbital along the axis of Vzz holds 1.61 electrons, and the two across it 1.68 each on average. These counts move charge from anions to cations, so they compare only between sites with like neighbours, and to about 0.03 electron. In our tests an imbalance of under 0.2 electron followed the gradient poorly.", "The remaining notes are on the crystal's structure and ground state.", "The crystal's relaxation began in space group C2 with 4 atoms in the primitive cell, and ended within 0.03 Å of the higher symmetry of space group Aem2.", "The crystal lies 36 meV per atom above another structure of this formula, a measured one (COD 9012701) in space group P4/nmm."]}, "run_times": {"this_property": ["r²SCAN+rVV10 single point with electric field gradients (4 atoms, 486 k-points): 12 s on 4 vCPUs (AMD EPYC).", "r²SCAN+rVV10 single point (4 atoms, 486 k-points): 13 s on 4 vCPUs (AMD EPYC).", "Together these used 1.7 vCPU-minutes."]}}